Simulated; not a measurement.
{"formula": "K3YTh2S6", "space_group": "C2/m", "property": "band gap", "method": {"name": "HSE06, without phonons or spin–orbit coupling", "program": "dft", "known_error": "In our tests HSE06 closed several narrow gaps, of up to 0.3 eV, and an optical one of 0.75 eV. A zero can also be false where the real crystal has a lower symmetry."}, "notes": ["The calculation keeps the crystal's symmetry, so it could miss a gap that needs orbitals or charges to order, or atoms to pair."], "structure": {"cell": {"a": 7.037, "b": 12.201, "c": 7.712, "beta": 107.75}, "sites": [["K", "2a", 0, 0, 0], ["K", "4g", 0, 0.333, 0], ["Y", "2d", 0, 0.5, 0.5], ["Th", "4h", 0, 0.1666, 0.5], ["S", "4i", 0.2423, 0, 0.7134], ["S", "8j", 0.2354, 0.3356, 0.7135]], "relaxed_in": "r²SCAN+rVV10", "starting_structure": "a calculated one from the Alexandria database"}, "values": {"band_gap_eV": 0.0, "band_gap_with_spin_orbit_eV": null}, "ground_state": {"method": "r²SCAN+rVV10", "program": "dft", "energy_above_hull_meV_per_atom": 61, "band_gap_eV": 0.0, "band_gap_with_spin_orbit_eV": 0.0, "magnetic_order": "none"}, "notes_on_the_results": {"notes": ["HSE06 with spin–orbit coupling wasn't run, since so plain a metal would have no gap with it either."]}, "run_times": {"this_property": ["HSE06 single point with band energies (12 atoms, 48 k-points, bands at 8 k-points): 48 s on 16 vCPUs (Intel Xeon)."]}}